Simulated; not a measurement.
{"formula": "KCdAu3(CN)6", "space_group": "P312", "property": "Bader charges", "method": {"name": "r²SCAN, with Bader's analysis of the density", "program": "our DFT code", "known_error": "In our tests on over 100 crystals, our DFT code's and VASP's mean charges of an element differed by 0.01 e in the median, and by about 0.3 e at most, in perchlorates, where our DFT code's match a calculation with all the electrons."}, "notes": ["A Bader charge is not an oxidation state: in a salt it's usually smaller, and in an alloy it also counts how the atoms share the space.", "Our own script averages the atoms' charges, and gives any maximum of the density on a bond between two like atoms of a non-metal or metalloid to those atoms.", "The values leave out spin–orbit coupling.", "The remaining notes are on the crystal's structure and ground state.", "The gap in r²SCAN is typically 20 to 30% too narrow, by our tests.", "With spin–orbit coupling a gap in r²SCAN is usually too narrow, so it needn't be nearer the real one than the gap without."], "structure": {"cell": {"a": 6.833, "c": 8.27}, "sites": [["K", "1a", 0, 0, 0], ["Cd", "1c", "1/3", "2/3", 0], ["Au", "3k", 0.8296, 0.1704, 0.5], ["C", "6l", 0.3366, 0.0257, 0.2921], ["N", "6l", 0.0633, 0.392, 0.1707]], "relaxed_in": "r²SCAN", "starting_structure": "a measured one from the Crystallography Open Database"}, "values": {"mean_charges_e": {"K": 0.88, "Cd": 1.43, "Au": 0.34, "C": 0.9, "N": -1.46}, "mean_basin_volumes_Å3": {"K": 20.7, "Cd": 14.9, "Au": 26.9, "C": 11.9, "N": 21.2}}, "ground_state": {"method": "r²SCAN", "program": "our DFT code", "energy_above_hull_meV_per_atom": 248, "magnetic_order": "none"}, "notes_on_the_results": {"notes": ["The basins leave out 6% of the cell, where the density is under 0.001 electrons per bohr³."]}, "run_times": {"this_property": ["Our DFT code, r²SCAN single point with Bader charges (17 atoms, 150 k-points): 33 s on 4 vCPUs (AMD EPYC)."]}}